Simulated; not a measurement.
{"formula": "AgBiCr2O8", "space_group": "I-4", "property": "point defect", "of": {"defect": "N on O's site", "site": ["O", "8g", 0.1295, 0.7435, 0.8259]}, "method": {"name": "DD-RSH-CAM supercell at one k-point, with the atoms held where r²SCAN left them after a search in PBEsol, and corrected for its size", "program": "VASP 6.6.1, with our DFT code for the band gap and the permittivities, and pydefect 0.10.1 for the correction", "known_error": "Four deep acceptors' levels were 0.4 to 1.2 eV deeper than measured."}, "notes": ["Only the nearest neighbours are listed, so longer bonds may be left out.", "The remaining notes are on the crystal's structure and ground state.", "The gap in r²SCAN is typically 20 to 30% too narrow, by our tests.", "With spin–orbit coupling a gap in r²SCAN is usually too narrow, so it needn't be nearer the real one than the gap without."], "caution": "Some of these results are doubtful; see the notes after them.", "structure": {"cell": {"a": 5.069, "c": 11.626}, "sites": [["Ag", "2a", 0, 0, 0], ["Bi", "2c", 0, 0.5, 0.25], ["Cr", "2b", 0, 0, 0.5], ["Cr", "2d", 0, 0.5, 0.75], ["O", "8g", 0.1232, 0.2398, 0.4201], ["O", "8g", 0.1295, 0.7435, 0.8259]], "relaxed_in": "r²SCAN", "starting_structure": "a measured one from the Crystallography Open Database"}, "values": {"host_band_gap_eV": 3.3, "stable_charges": null, "transition_levels": [{"charges": "+3/+2", "above_valence_band_eV": 0.75, "below_conduction_band_eV": 2.55}, {"charges": "+2/0", "above_valence_band_eV": null, "below_conduction_band_eV": null}]}, "ground_state": {"method": "r²SCAN", "program": "our DFT code", "energy_above_hull_meV_per_atom": 0, "magnetic_order": "none"}, "notes_on_the_results": {"notes": ["By its imaginary polar vibration the perfect crystal would distort at 0 K, and these numbers are for the undistorted form.", "Charges from +3 to −1 were calculated, in a supercell of 60 atoms whose images lie 9.9 Å apart. There, at one mean-value k-point, away from Γ, VASP relaxed 19 defect structures with PBEsol, and then, with r²SCAN, the best at each charge that the defect held. A relaxation stops, often at its first step in the second functional, once it is predicted to gain under 4 meV more in the first or 8 meV in the second, and that gain is counted. One that runs out of steps may have up to 50 meV left. The size correction (after Kumagai and Oba) uses a static permittivity taken as 139 to over 200 by axis. In our DFT code's perturbation theory with r²SCAN a polar vibration is imaginary, at 24i cm⁻¹, so the crystal has no static permittivity of its own, and that vibration is taken as real and very soft. Of two sites it is on the one that is lowest at a charge of −1, by 0.11 eV in PBEsol. Its other charges were started only there, and on another site its levels may differ.", "VASP then ran DD-RSH-CAM on six of the defect's structures and on the perfect cell, with the atoms held. Those are the states that were stable in r²SCAN or might become so, and the hybrid hasn't tested any other charge. The valence-band top is the perfect cell's highest level, moved by r²SCAN's step from its k-point to the true top, and the gap of 3.3 eV is DD-RSH-CAM's by our DFT code. These values leave out spin–orbit coupling, which narrows the ground state's gap by 0.21 eV. DD-RSH-CAM's share of exact exchange falls from 100% at short range to 15% at long range, which is the inverse of the crystal's electronic permittivity, and is half way between at 0.3 Å. Where a band edge is made of d levels whose shell isn't full, DD-RSH-CAM's gap can be far too wide: by 1 to 3 eV in the monoxides from MnO to NiO (Liu et al., 2020, J. Phys.: Condens. Matter 32, 015502). In our tests it is 0.7 eV too wide in TiO₂, whose shell is empty, and in LiCoO₂, whose cobalt has no moment, it is 6.5 eV where HSE06 gives 4.2.", "The study in r²SCAN has these doubts. The closed shell at a charge of +1 came out unstable beside a stable open one, from whose structure it wasn't started. So a lower form or spin of it may have been missed, and its energy and levels aren't settled. That charge may be the lowest in mid-gap, so the energy there isn't settled. The hybrid ran only on its structures, so a level beside a charge of +1 isn't settled here either.", "As the Fermi level rises through the gap, the defect's charge seems to go from +3 to +2, then 0. (+3/+2) lies 0.75 eV above the valence-band top and 2.55 eV below the conduction-band bottom. (+2/0) isn't settled, and came out 1.76 eV above the valence-band top and 1.54 eV below the conduction-band bottom. It takes more than one electron at once (negative U), and there the charge +1 lies 0.74 eV higher. No negative state was found to be stable in the gap (though the crossing (0/−1) lies only 0.03 eV inside the conduction band).", "Counting from the valence-band top, the study from r²SCAN's energies, in HSE06's gap of 2.5 eV, has (+3/+2) at 0.94 eV; (+2/−1) at 1.44 eV. That puts (+3/+2) 1.60 eV and (+2/−1) 1.10 eV below HSE06's conduction-band bottom. Not all of that study's levels are settled.", "At a charge of 0, with one unpaired electron and 58% of the atoms' spin on one Cr, it has 1 O at 1.41 Å and 1 Cr at 1.72 Å, where O had 1 Cr at 1.65 Å, and lies 1.1 Å off the site. At a charge of +2, with one unpaired electron and 59% of the atoms' spin on one Cr and one N, it has 1 O at 1.30 Å and 1 Cr at 1.81 Å, where O had 1 Cr at 1.65 Å, and lies 1.4 Å off the site, and one Cr atom has moved 0.8 Å away from the defect's site. At a charge of +3, it has 1 O at 1.25 Å, where O had 1 Cr at 1.65 Å (of which 1 Cr is now 1.87 Å away), and lies 1.5 Å off the site, and one Cr atom has moved 0.9 Å away from the defect's site.", "At a charge of 0, DD-RSH-CAM leaves a force of 3.4 eV/Å, net of any in the perfect cell, on an atom, so that state might gain up to some tenths of an eV by relaxing."]}, "run_times": {"this_property": ["Our DFT code, r²SCAN DFPT permittivity and Born charges with their ground state (12 atoms, 128 k-points, further k-points of its own for the field's response): 10 s on 16 vCPUs (Intel Xeon).", "Our DFT code, RPA@r²SCAN dielectric matrix at one q-point with its ground state (12 atoms, 9 k-points, 1,341 empty bands, 150 eV screening cutoff): 63 s on 16 vCPUs (Intel Xeon).", "Our DFT code, DD-RSH-CAM single point (12 atoms, 75 k-points): 41 s on 16 vCPUs (Intel Xeon).", "Our DFT code, DD-RSH-CAM's screened stand-in single point with band energies (12 atoms, 75 k-points, bands at 5 k-points): 73 s on 16 vCPUs (Intel Xeon).", "Our DFT code, r²SCAN single point (12 atoms, 75 k-points): 8 s on 4 vCPUs (Intel Xeon).", "Our DFT code, HSE06 single point with band energies (12 atoms, 75 k-points, bands at 5 k-points): 2.1 min on 16 vCPUs (Intel Xeon).", "Our DFT code, r²SCAN single point with band energies (12 atoms, 128 k-points, bands at 4 k-points): 11 s on 4 vCPUs (Intel Xeon).", "Our DFT code, r²SCAN DFPT Γ-point phonons, permittivity and Born charges with their ground state (12 atoms, 128 k-points, further k-points of its own for the field's response): 30 s on 16 vCPUs (AMD EPYC).", "Our DFT code, r²SCAN DFPT Γ-point phonons with their ground state (12 atoms, 432 k-points): 62 s on 16 vCPUs (AMD EPYC).", "pydefect, finite-size charge corrections, 27 runs: 2 to 4 s each on 4 vCPUs, summing to 69 s.", "Its runs, timed or not, include those on the perfect crystal, and the semilocal search for the defect's structures."]}}